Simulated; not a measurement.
{"formula": "BiI3", "space_group": "R-3", "property": "relaxed structure and ground state", "method": {"name": "vdW-DF-cx", "program": "VASP 6.6.1", "in_general": "The crystal is relaxed with density functional theory in VASP, a plane-wave PAW code, using vdW-DF-cx, a nonlocal van der Waals functional, with spin. DFT starts from a learned potential's guess (PET-MAD or PET-OMat) where that lies near the starting structure, and from the starting structure too where the guess goes far. A few collinear magnetic orders are tried wherever a moment survives, and the relaxation keeps the starting symmetry unless such an order lowers it. All this is at 0 K, for perfectly ordered crystals, without zero-point energy, spin–orbit coupling or a Hubbard U. VASP gives the energies, forces and stresses, and our own optimiser moves the atoms and the cell, with the stress corrected for the finite cutoff.", "caveats": ["Spin–orbit coupling, which is left out, may narrow this gap. In our tests on 266 insulators with bismuth, pooled over methods from PBE and r²SCAN to hybrids and G₀W₀, it took 0.45 eV off the gap in the median, and up to 1.7."]}, "values": {"volume_Å3_per_atom": 42.16, "density_g_per_cm3": 5.81, "formation_energy_eV_per_atom": -0.438, "band_gap_eV": 2.35, "least_direct_gap_eV": 2.37, "magnetic_order": "none"}, "structure": {"cell": {"a": 7.51, "c": 20.714}, "sites": [["Bi", "6c", 0, 0, 0.1665], ["I", "18f", 0.0008, 0.3353, 0.9207]], "relaxed_in": "vdW-DF-cx", "starting_structure": "a measured one from the Crystallography Open Database", "before_relaxation": {"space_group": "R-3", "cell": {"a": 7.516, "c": 20.718}, "sites": [["Bi", "6c", 0, 0, 0.1667], ["I", "18f", 0.002, 0.3415, 0.9195]]}}, "measured": ["Measured at an unlisted temperature: a = 7.516 Å and c = 20.718 Å (Zeitschrift für Kristallographie 123, 67, 1966; COD 8104287). The relaxed volume is 0.2% smaller. In the measured cell, the relaxed fractional coordinates put every atom within 0.05 Å of its measured place."], "notes_on_the_results": {"notes": ["Relaxed BiI₃: space group R-3, 8 atoms in the primitive cell, 42.16 Å³ per atom, 5.81 g/cm³", "Neighbours: Bi has 6 I (3 at 3.08 and 3 at 3.10 Å) [BiI₆ octahedron]. I has 2 Bi at 3.08 and 3.10 Å (89° apart).", "The strongest bonds, judged by their lengths, form layers, and the shortest contact between those is I–I at 4.12 Å.", "Formation energy: −0.438 eV per atom, from rhombohedral Bi (space group R-3m) and solid I₂ (space group Cmce).", "Magnetism: no moments survive from a start with parallel spins.", "Band gap (vdW-DF-cx): 2.35 eV, indirect, from a point near k = (0.07, 0.13, 0.66) to a point near k = (0, 0, 1). At their nearest, the two edges' k-points lie 0.20 Å⁻¹ apart. The least direct gap is 2.37 eV, at a point near k = (0, 0, 1). Spin–orbit coupling, which is left out, may narrow this gap. In our tests on 266 insulators with bismuth, pooled over methods from PBE and r²SCAN to hybrids and G₀W₀, it took 0.45 eV off the gap in the median, and up to 1.7. Here k is in the reciprocal axes of the conventional cell."]}, "run_times": {"this_calculation": ["VASP, vdW-DF-cx single point (8 atoms, 16 k-points, spin-polarised, light settings): 29 s on 16 vCPUs (AMD EPYC).", "The learned potential PET-OMat, finite-difference Hessian to precondition DFT's relaxation, 2 runs (8 atoms): 11 s each on 4 vCPUs (Intel Xeon).", "VASP, vdW-DF-cx relaxation, 2 runs (8 atoms): 2.6 min (16 k-points, 5 steps) and 2.7 min (4×4×4 k-mesh, 3 steps) on 16 vCPUs (AMD EPYC).", "VASP, vdW-DF-cx single point with band energies (8 atoms, 3×3×3 k-mesh, bands at 99 k-points): 2.3 min on 16 vCPUs (AMD EPYC).", "Together these used 2.2 vCPU-hours."]}}